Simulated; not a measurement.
{"material": "amorphous Ta₆₄Si₃₀Te₆ oxide", "family": "optical oxide films and glasses", "design": {"base": "Ta", "second": "Si", "second_percent": 30, "third": "Te", "third_percent": 6, "fourth": null, "fourth_percent": 0}, "nominal_atomic_percent": {"O": 69.88, "Si": 9.04, "Ta": 19.28, "Te": 1.81}, "method": "One cell of this glass, which learned potentials quenched from the melt and DFT then relaxed. One cell's values scatter about the glass's. Springs kept the hot anions from pairing. So fast a quench leaves more disorder than a real glass has, and the composition may really crystallise or unmix. VASP then calculated the cells in r²SCAN+rVV10 at one k-point, without spin. A cell counts as relaxed if no force is over 0.15 eV/Å. A learned potential proposes how the ions follow a strain or a field, and directions in which it slides are pinned. That can leave one cell's modulus a fifth too high. The moduli are Voigt's averages, an upper bound. Neighbours are counted within 1.32 times the cation's usual distance to its three nearest anions, and their means are over the cations. The mean bond length averages each kind of bond's median. The formation energy is from the elements' crystals and molecules, whose runs had their own cutoff and k-meshes, with no correction. The electrons' responses are plain r²SCAN's. The spectrum is of independent electrons on a finer mesh, with the empty bands raised by HSE06's shift. Tauc's line is fitted where α is 30,000 to 200,000 per cm, and no gap is given where it ends well below the cells' lowest transitions. The index is at 633 nm, from ε∞ in a finite field, with that spectrum's dispersion.", "check_against_measurements": {"summary": "Against measurements on dense films and bulk glasses of oxides and oxynitrides, this method's mean error, and its root-mean-square error in a change, were: density 1% low and 5% (45 cases); Young's modulus 18% low and 21% (29 cases); index 1% high and 3% (34 cases); dielectric constant κ 3% low and 37% (76 cases); Tauc gap 13% low and 23% (31 cases, and 1 with no value). Over amorphous materials of all sorts, they were 1% high and 2% for 50 bond lengths, and 1% high and 13% for 53 coordination numbers. No formation energy or thermal conductivity was compared.", "properties": {"density": {"bar": "met", "least_change_taken_as_resolved": "12%"}, "Young's modulus": {"bar": "missed, with an error in a change of 21% (23% among films), against a bar of 11% and 64% for predicting no change", "least_change_taken_as_resolved": "26%"}, "refractive index": {"bar": "missed, with an error in a change of 4.1% among films, against a bar of 3.5% and 19% for predicting no change", "least_change_taken_as_resolved": "7%"}, "dielectric constant κ": {"bar": "missed, with an error in a change of 37% (45% among films), against a bar of 15% and 90% for predicting no change", "least_change_taken_as_resolved": "57%"}, "Tauc gap": {"bar": "missed, with an error in a change of 23%, against a bar of 9% and 39% for predicting no change", "least_change_taken_as_resolved": "26%"}, "mean bond length": {"bar": "missed, with an error in a change of 2.7% among films, against a bar of 2% and 22% for predicting no change", "least_change_taken_as_resolved": "4%"}, "mean coordination number": {"bar": "missed, with an error in a change of 13% (15% among films), against a bar of 10% and 69% for predicting no change", "least_change_taken_as_resolved": "17%"}}}, "atoms_in_the_cell": {"O": 67, "Si": 9, "Ta": 18, "Te": 2}, "density_g_per_cm3": 5.537, "youngs_modulus_gpa": 77.47, "mean_coordination": 4.931, "mean_bond_length_angstrom": 1.864, "formation_energy_ev_per_atom": -2.867, "static_dielectric_constant": 10.779, "refractive_index": 1.859, "tauc_gap_ev": 4.879, "bulk_modulus_gpa": 52.726, "shear_modulus_gpa": 30.862, "electronic_dielectric_constant": 3.335, "hse06_gap_between_levels_at_gamma_ev": 4.961, "failures": [], "structure_from_the_learned_potential": {"cubic_cell_side_angstrom": 11.298, "positions_angstrom": {"O": [[6.561, 9.178, 8.138], [9.926, 4.069, 6.913], [0.362, 6.586, 4.478], [5.239, 0.078, 3.093], [0.315, 8.311, 1.47], [10.211, 6.972, 10.495], [1.128, 0.662, 0.313], [9.225, 8.432, 2.922], [1.402, 3.847, 5.988], [4.939, 8.293, 10.968], [6.325, 1.262, 7.172], [4.893, 3.307, 4.281], [7.392, 3.628, 6.375], [10.897, 3.948, 3.963], [9.902, 0.114, 7.728], [6.483, 5.097, 8.704], [10.704, 10.92, 2.195], [3.073, 1.484, 2.027], [4.129, 6.06, 4.294], [4.148, 4.078, 9.366], [4.049, 2.45, 7.033], [9.091, 9.072, 8.714], [6.584, 10.304, 5.132], [2.747, 6.684, 11.084], [2.035, 1.888, 8.305], [9.655, 5.925, 2.271], [6.851, 5.52, 3.524], [9.033, 3.535, 1.92], [7.76, 8.797, 0.012], [2.801, 2.435, 10.938], [2.081, 10.462, 2.331], [5.134, 4.666, 6.426], [2.197, 9.477, 10.979], [4.696, 7.24, 8.494], [3.922, 9.54, 8.621], [3.375, 9.861, 4.428], [0.878, 2.849, 1.662], [6.716, 1.589, 4.639], [0.552, 1.208, 6.225], [9.835, 8.156, 6.256], [3.35, 4.514, 2.08], [7.582, 0.109, 9.16], [0.633, 5.332, 9.264], [2.643, 7.725, 2.786], [5.243, 1.41, 9.514], [6.169, 3.956, 1.705], [7.597, 2.737, 8.935], [2.867, 1.294, 4.839], [8.289, 6.272, 7.415], [9.31, 4.754, 9.492], [10.877, 4.569, 0.169], [0.556, 9.92, 6.622], [5.429, 8.327, 3.786], [1.814, 7.675, 8.804], [10.558, 9.951, 11.0], [0.03, 8.977, 4.096], [2.331, 7.846, 5.838], [2.787, 5.509, 7.729], [4.776, 6.499, 1.684], [4.99, 8.459, 6.214], [9.336, 5.895, 5.089], [7.284, 6.339, 0.723], [0.385, 6.407, 6.933], [0.894, 5.77, 2.077], [7.465, 7.824, 5.419], [9.955, 11.035, 5.143], [7.952, 11.037, 3.11]], "Si": [[6.701, 1.432, 8.742], [6.621, 0.157, 3.956], [10.596, 5.409, 10.158], [6.214, 8.737, 5.112], [8.696, 7.003, 6.067], [1.441, 6.212, 8.184], [5.087, 8.706, 7.856], [10.897, 11.243, 6.476], [1.971, 1.899, 0.939]], "Ta": [[4.981, 4.748, 3.145], [10.856, 4.152, 2.023], [5.84, 2.745, 5.95], [10.868, 7.31, 2.846], [2.144, 2.221, 6.383], [3.612, 2.341, 9.262], [4.722, 5.35, 8.041], [2.754, 6.232, 1.579], [3.194, 8.322, 9.979], [0.435, 8.205, 5.817], [9.38, 8.653, 10.484], [7.716, 4.956, 1.989], [3.36, 0.16, 3.412], [8.159, 4.407, 8.042], [3.575, 7.918, 4.418], [9.639, 10.211, 3.464], [10.934, 4.867, 5.605], [0.841, 10.2, 0.942]], "Te": [[6.137, 7.881, 1.092], [8.156, 10.374, 7.659]]}}, "structure_relaxed_by_dft": {"cubic_cell_side_angstrom": 11.32, "positions_angstrom": {"O": [[6.596, 9.177, 8.107], [9.939, 4.096, 6.878], [0.393, 6.598, 4.502], [5.233, 0.062, 3.086], [0.315, 8.324, 1.507], [10.259, 7.0, 10.465], [1.145, 0.657, 0.339], [9.229, 8.452, 2.931], [1.393, 3.867, 5.996], [4.971, 8.29, 10.982], [6.315, 1.297, 7.18], [4.881, 3.315, 4.276], [7.416, 3.62, 6.357], [10.922, 3.967, 3.949], [9.916, 0.097, 7.744], [6.506, 5.044, 8.711], [10.721, 10.926, 2.21], [3.033, 1.513, 2.097], [4.077, 6.05, 4.243], [4.149, 4.13, 9.43], [4.066, 2.547, 7.083], [9.095, 9.11, 8.736], [6.524, 10.322, 5.155], [2.748, 6.715, 11.134], [2.063, 1.929, 8.344], [9.647, 5.943, 2.259], [6.834, 5.526, 3.51], [9.035, 3.546, 1.924], [7.788, 8.783, 0.033], [2.83, 2.443, 10.999], [2.072, 10.488, 2.368], [5.192, 4.724, 6.398], [2.21, 9.489, 11.03], [4.742, 7.219, 8.527], [3.954, 9.528, 8.643], [3.39, 9.862, 4.435], [0.86, 2.877, 1.634], [6.683, 1.589, 4.647], [0.565, 1.221, 6.279], [9.859, 8.164, 6.311], [3.346, 4.51, 2.045], [7.581, 0.092, 9.14], [0.671, 5.331, 9.276], [2.628, 7.762, 2.794], [5.284, 1.458, 9.549], [6.161, 3.965, 1.685], [7.675, 2.716, 8.919], [2.923, 1.267, 4.926], [8.262, 6.263, 7.391], [9.364, 4.777, 9.449], [10.876, 4.621, 0.16], [0.56, 9.939, 6.642], [5.432, 8.301, 3.805], [1.849, 7.676, 8.821], [10.592, 9.961, 11.04], [11.306, 8.972, 4.13], [2.336, 7.864, 5.861], [2.817, 5.506, 7.71], [4.773, 6.527, 1.683], [4.992, 8.427, 6.233], [9.381, 5.951, 5.062], [7.254, 6.347, 0.701], [0.405, 6.417, 6.953], [0.878, 5.784, 2.104], [7.5, 7.873, 5.419], [9.997, 11.068, 5.156], [7.946, 11.051, 3.148]], "Si": [[6.722, 1.44, 8.747], [6.603, 0.148, 3.974], [10.636, 5.434, 10.144], [6.211, 8.742, 5.132], [8.713, 7.021, 6.067], [1.477, 6.212, 8.194], [5.116, 8.686, 7.875], [10.927, 11.267, 6.497], [1.97, 1.912, 0.958]], "Ta": [[4.97, 4.74, 3.115], [10.858, 4.177, 2.004], [5.833, 2.769, 5.956], [10.871, 7.321, 2.877], [2.153, 2.245, 6.428], [3.64, 2.382, 9.317], [4.754, 5.339, 8.044], [2.746, 6.252, 1.608], [3.21, 8.332, 10.021], [0.434, 8.213, 5.857], [9.404, 8.671, 10.504], [7.717, 4.967, 1.976], [3.36, 0.164, 3.445], [8.198, 4.392, 8.016], [3.573, 7.926, 4.433], [9.647, 10.232, 3.482], [10.985, 4.885, 5.585], [0.844, 10.213, 0.961]], "Te": [[6.148, 7.891, 1.092], [8.188, 10.387, 7.661]]}}, "run_times": ["melt and quench on the learned potential PET-MAD-S 1.6 (with VASP's single points, to correct its pressure), 6 runs (96 to 103 atoms): 5,785 to 8,170 s each on 4 vCPUs (Intel Xeon).", "r²SCAN+rVV10 relaxation in VASP, 6 runs (96 to 103 atoms): 540 to 1,707 s each on 16 vCPUs (AMD EPYC, Intel Xeon).", "r²SCAN response to a field in VASP, 4 runs (96 to 103 atoms): 1,344 to 3,962 s each on 16 vCPUs (AMD EPYC, Intel Xeon).", "r²SCAN+rVV10 force constants in VASP, 4 runs (96 to 103 atoms): 528 to 2,873 s each on 16 vCPUs (AMD EPYC, Intel Xeon).", "r²SCAN+rVV10 elastic constants in VASP, 6 runs (96 to 103 atoms): 804 to 1,997 s each on 16 vCPUs (AMD EPYC, Intel Xeon).", "HSE06 levels in VASP, 4 runs (96 to 103 atoms): 237 to 448 s each on 16 vCPUs (AMD EPYC).", "r²SCAN optical spectrum in VASP, 4 runs (96 to 103 atoms): 772 to 1,181 s each on 16 vCPUs (AMD EPYC, Intel Xeon).", "r²SCAN response to a field in VASP (again, by damped steps, as the Born charges had missed their sum rule) (96 atoms): 2,239 s on 16 vCPUs (Intel Xeon)."]}